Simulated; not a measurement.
{"formula": "La2RuCu3Sn4", "space_group": "P-4m2", "property": "plasma frequency and Fermi velocity", "method": {"name": "r²SCAN", "program": "The DFT code and BoltzTraP2 26.3.1", "known_error": "In our tests on 28 metals, its plasma frequencies missed the measured ones by 13% in the median and were mostly too high, most of all in the magnets Fe and FeSn, at 1.7 and 2.6 times the measured."}, "notes": ["BoltzTraP2 interpolated the bands from 2208 irreducible k-points. The sums over the Fermi surface are at 300 K, without spin–orbit coupling. The plasma frequency is Drude's, unscreened. All electrons are taken to have one mean free path λ, which isn't calculated. Correlations that make electrons heavier are left out.", "These are the figures of the magnetic order that is given, and can change much with that order.", "The remaining notes are on the crystal's structure and ground state.", "The magnetic orders were compared without spin–orbit coupling, which is strong on Ru, and can change which is lowest."], "caution": "The crystal's structure or ground state is in some doubt; see the notes after the results.", "values": {"plasma_frequency_eV": 2.96, "rms_fermi_velocity_1e5_m_per_s": 4.44, "resistivity_times_mean_free_path_1e-16_ohm_m2": 27.9, "lowest_plasma_frequency_eV": 2.31, "highest_plasma_frequency_eV": 3.24, "resistivity_times_mean_free_path_along_best_axis_1e-16_ohm_m2": 24.9, "resistivity_times_mean_free_path_along_worst_axis_1e-16_ohm_m2": 36.8}, "structure": {"cell": {"a": 4.508, "c": 10.668}, "sites": [["La", "2g", 0, 0.5, 0.2423], ["Ru", "1a", 0, 0, 0], ["Cu", "1b", 0.5, 0.5, 0], ["Cu", "2g", 0, 0.5, 0.6316], ["Sn", "1c", 0.5, 0.5, 0.5], ["Sn", "1d", 0, 0, 0.5], ["Sn", "2g", 0, 0.5, 0.8714]], "relaxed_in": "r²SCAN", "starting_structure": "a calculated one from the Alexandria database"}, "ground_state": {"method": "r²SCAN", "program": "dft", "energy_above_hull_meV_per_atom": 53, "magnetic_order": "antiferromagnetic"}, "notes_on_the_results": {"notes": ["The plasma frequency is 3.24 eV in the ab plane and 2.31 along c, with a root mean square of 2.96. On their own k-mesh, these sums have 0.37 states per eV and atom at the Fermi level.", "The resistivity times λ is 24.9 × 10⁻¹⁶ Ω m² in the ab plane and 36.8 along c, with a harmonic mean of 27.9.", "The remaining notes are on the crystal's structure and ground state.", "Only some starts reach its moments, and DFT often gives such a metal moments that the real one lacks, so this one's may not be real."]}, "run_times": {"this_property": ["r²SCAN single point with band energies, 18 runs (20 atoms, 243 k-points, spin-polarised): from 67 s (bands at 27 k-points) to 6.3 min (bands at 320 k-points) on 16 vCPUs (AMD EPYC), summing to 79 min.", "BoltzTraP2, band interpolation and Boltzmann transport, 6 runs (20 atoms, 14 bands): from 3 s (27 irreducible k-points) to 45 s (2,208 irreducible k-points) on 4 vCPUs (AMD EPYC), summing to 71 s.", "Together these used 21 vCPU-hours."]}}